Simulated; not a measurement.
{"material": "WNi4", "space_group": "I4/m (87)", "method": "Plane-wave PAW DFT in our DFT code, on a perfect, fully ordered crystal, which may really be disordered, or stable only at another pressure or temperature. The main method, r²SCAN, relaxed it at 0 K within its space group, and searched its primitive cell for a lower electronic or magnetic state. Its Fermi surface is in r²SCAN, PBEsol, LAK (the meta-GGA of Lebeda, Aschebrock and Kümmel), HSE06 and r²SCAN with spin–orbit coupling, all from that structure and any moments, with no further search. Spin–orbit coupling is left out unless it's named. The interpolated bands were cut into sheets at a row of energies, for a thermal mean at 295 K, and Chambers's formula was summed over the electrons' semiclassical orbits on them, without magnetic breakdown. Except in any section on phonons, the scattering isn't calculated. Every state is assumed to have either the same mean free path λ or the same relaxation time, whose size then cancels from the weak-field Hall coefficient.", "definitions": "The Hall tensor R is that of E = (R B) × J, and is negative for electrons. Its mean is a third of its trace. The Hall density is 1/|eR|, from that mean, and counts the carriers only for a single round pocket. ρλ is the resistivity times an equal path, and its mean is that of the mean conductivity. The Hall mobility is the size of the mean R over the mean resistivity, so in an anisotropic metal it mixes directions. It's left out where the anisotropy is extreme, or puts it above the mobility for every choice of axes. The ballistic conductance is per area of the named plane. x lies along a, y in the plane of a and b, and z at right angles to both.", "tests": "Our tests, as shares of a Hall tensor's largest component (or of 0.5e-10 m³/C, if that is more), for assumed scattering: in the main method, finer meshes and sheets moved about 4,000 metals' tensors at 0 K by a median 0.3%, about one in 100 by over 10%, and the worst by 56%. Our own sum over the triangles stands in for the orbits where the usual sheets failed, where ρλ differs over tenfold between directions, or where the tensors at 0 and 295 K lie very far apart. In PBEsol, VASP with BoltzTraP2 repeated 131 cells of up to 8 atoms within a median 2.5% for equal paths and 5% for equal times, though a tenth were over about 20% off, and the worst 73%. The finer settings moved the mean transverse magnetoresistance at 100 T nm by a median 0.3% of itself and up to 20%, where it's over 0.001%. HSE06's k-mesh is twice as coarse as the others', and neither it nor the phonons' meshes were tested.", "lab_check": "Our Hall coefficients missed their lab check, which was fixed beforehand for equal paths. In 15 nonmagnetic compounds at room temperature, two of them silicides and none an aluminide, the main method's differed from the measured ones by a median 59%, with one sign wrong, and 5 of 14 elements' signs were wrong too. For equal times the compounds' differed by 57%, with no sign wrong. With the phonons' own scattering they differed by 39%, with no sign wrong, in the 14 that gave a value. Most of the measurements are of films or were read off figures, and three doubtful ones were left out. Other studies of three of our worst misses, which we looked for only afterwards, differ from those used by up to tenfold and lie nearer to ours, so these figures may overstate our errors up to twofold.", "doubts": ["Some of these results are doubtful; see the notes after them."], "with_the_phonons'_scattering": {"method": "The linearised Boltzmann equation was solved at 295 K, at each functional's own 0 K lattice and without spin–orbit coupling, with harmonic phonons and their couplings from density-functional perturbation theory. It leaves out thermal expansion, anharmonicity, defects and all other scattering. The mean free path is ρλ over the resistivity, averaged over three axes.", "by_method": {"r²SCAN": {"Hall_coefficient_1e-10_m3_C": {"field along a": 2.07, "field along c": 0.796, "mean": 1.65}, "resistivity_uohm_cm": {"along a": 32.5, "along c": 18.4, "mean": 25.9}, "mean_free_path_nm": 4.65, "Hall_mobility_cm2_V_s": 6.4, "cell_lengths_A": [5.682, 5.682, 3.517]}}, "the_resistivity's_lab_check": "This method missed its lab check. At room temperature the main method differed from the measured phonon-limited resistivities of 10 compounds by a factor of 1.6 on average (7 too low). Studies of one compound can differ by 70%. It differed from 16 less certain values, most of which include defects' resistance, by a factor of 1.9 on average (15 too low)."}, "Hall_coefficient_at_295_K_for_assumed_scattering_1e-10_m3_C": {"r²SCAN": {"equal_mean_free_paths": {"field along a": 0.737, "field along c": 1.6, "mean": 1.02}, "equal_relaxation_times": {"field along a": 3.59, "field along c": 1.21, "mean": 2.8}}, "PBEsol": {"equal_mean_free_paths": {"field along a": 0.569, "field along c": 1.54, "mean": 0.893}, "equal_relaxation_times": {"field along a": 3.39, "field along c": 0.819, "mean": 2.54}}, "LAK": {"equal_mean_free_paths": {"field along a": 0.914, "field along c": 1.6, "mean": 1.14}, "equal_relaxation_times": {"field along a": 3.79, "field along c": 1.64, "mean": 3.08}}, "HSE06": {"equal_mean_free_paths": {"field along a": 0.726, "field along c": 0.479, "mean": 0.644}, "equal_relaxation_times": {"field along a": 2.44, "field along c": 1.13, "mean": 2.01}}, "r²SCAN with spin–orbit coupling": {"equal_mean_free_paths": {"field along a": 0.741, "field along c": 2.4, "mean": 1.3}, "equal_relaxation_times": {"field along a": 4.33, "field along c": 2.4, "mean": 3.69}}}, "its_mean_for_equal_paths": {"sign": "All 5 methods with a value have it positive, though they share that assumption.", "range_across_methods_1e-10_m3_C": 0.656, "as_percent_of_their_mean_size": 66.0}, "from_that_mean": {"r²SCAN": {"sign": "as of holes", "Hall_density_1e22_per_cm3": 6.1, "Hall_density_per_atom": 0.692, "Hall_mobility_for_each_nm_of_path_cm2_V_s": 0.844}, "PBEsol": {"sign": "as of holes", "Hall_density_1e22_per_cm3": 6.99, "Hall_density_per_atom": 0.793, "Hall_mobility_for_each_nm_of_path_cm2_V_s": 0.747}, "LAK": {"sign": "as of holes", "Hall_density_1e22_per_cm3": 5.46, "Hall_density_per_atom": 0.62, "Hall_mobility_for_each_nm_of_path_cm2_V_s": 0.923}, "HSE06": {"sign": "as of holes", "Hall_density_1e22_per_cm3": 9.7, "Hall_density_per_atom": 1.1, "Hall_mobility_for_each_nm_of_path_cm2_V_s": 0.541}, "r²SCAN with spin–orbit coupling": {"sign": "as of holes", "Hall_density_1e22_per_cm3": 4.82, "Hall_density_per_atom": 0.547, "Hall_mobility_for_each_nm_of_path_cm2_V_s": 1.03}}, "by_band_in_r²SCAN_for_equal_paths": {"about": "The bands near the Fermi level, upwards in energy, but for those with next to no part. Two that a screw axis sticks together on a face of the zone count as one.", "bands": [{"percent_of_the_conductivity": 0.0, "part_of_the_mean_Hall_coefficient_1e-10_m3_C": 0.029}, {"percent_of_the_conductivity": 48.8, "part_of_the_mean_Hall_coefficient_1e-10_m3_C": 1.52}, {"percent_of_the_conductivity": 51.2, "part_of_the_mean_Hall_coefficient_1e-10_m3_C": -0.521}]}, "magnetoresistance": {"about": "The rise of the resistivity in a field, in % and to no finer than 0.001, for equal paths. It depends only on the field times the path. A mean is over fields and currents along x, y and z. These values have no lab check.", "transverse_mean": {"r²SCAN": {"100 T nm": 0.93, "1000 T nm": 26.0}, "PBEsol": {"100 T nm": 0.96, "1000 T nm": 27.0}, "LAK": {"100 T nm": 0.85, "1000 T nm": 24.0}, "HSE06": {"100 T nm": 0.67, "1000 T nm": 21.0}, "r²SCAN with spin–orbit coupling": {"100 T nm": 0.7, "1000 T nm": 24.0}}, "longitudinal_mean": {"r²SCAN": {"100 T nm": 0.41, "1000 T nm": 16.0}, "PBEsol": {"100 T nm": 0.45, "1000 T nm": 18.0}, "LAK": {"100 T nm": 0.34, "1000 T nm": 15.0}, "HSE06": {"100 T nm": 0.43, "1000 T nm": 18.0}, "r²SCAN with spin–orbit coupling": {"100 T nm": 0.39, "1000 T nm": 16.0}}, "in_r²SCAN_at_100_T_nm": {"field along x": {"current along x": 0.52, "current along y": 1.3, "current along z": 0.23}, "field along y": {"current along x": 1.3, "current along y": 0.52, "current along z": 0.23}, "field along z": {"current along x": 1.3, "current along y": 1.3, "current along z": 0.18}}}, "Fermi_surface": {"r²SCAN": {"rho_lambda_1e-16_ohm_m2": {"along a": 14.9, "along c": 8.84, "mean": 12.1}, "mean_speed_1e5_m_s": 2.69, "ballistic_conductance_1e15_S_m2": {"(001)": 0.754, "(100)": 0.543, "(110)": 0.546, "(101)": 0.7, "(111)": 0.676}}, "PBEsol": {"rho_lambda_1e-16_ohm_m2": {"along a": 14.3, "along c": 9.03, "mean": 12.0}, "mean_speed_1e5_m_s": 2.54, "ballistic_conductance_1e15_S_m2": {"(001)": 0.749, "(100)": 0.562, "(110)": 0.565, "(101)": 0.7, "(111)": 0.677}}, "LAK": {"rho_lambda_1e-16_ohm_m2": {"along a": 15.7, "along c": 8.71, "mean": 12.4}, "mean_speed_1e5_m_s": 2.76, "ballistic_conductance_1e15_S_m2": {"(001)": 0.756, "(100)": 0.524, "(110)": 0.524, "(101)": 0.697, "(111)": 0.67}}, "HSE06": {"rho_lambda_1e-16_ohm_m2": {"along a": 15.9, "along c": 7.89, "mean": 11.9}, "mean_speed_1e5_m_s": 4.24, "ballistic_conductance_1e15_S_m2": {"(001)": 0.799, "(100)": 0.515, "(110)": 0.517, "(101)": 0.745, "(111)": 0.715}}, "r²SCAN with spin–orbit coupling": {"rho_lambda_1e-16_ohm_m2": {"along a": 15.9, "along c": 8.84, "mean": 12.6}, "mean_speed_1e5_m_s": 2.59, "ballistic_conductance_1e15_S_m2": {"(001)": 0.743, "(100)": 0.513, "(110)": 0.513, "(101)": 0.686, "(111)": 0.66}}}, "at_0_K": {"Hall_coefficient_1e-10_m3_C": {"r²SCAN": {"equal_mean_free_paths": {"field along a": 0.806, "field along c": 2.46, "mean": 1.36}, "equal_relaxation_times": {"field along a": 3.62, "field along c": 1.06, "mean": 2.76}}}, "largest_change_of_a_component_with_finer_meshes_and_sheets_in_r²SCAN": {"equal_mean_free_paths": {"1e-10_m3_C": 0.005, "percent_of_the_largest_component": 0.2}, "equal_relaxation_times": {"1e-10_m3_C": 0.002, "percent_of_the_largest_component": 0.0}}}, "second_code": {"method": "VASP 6.6.1's PBEsol bands on the same structure, interpolated by BoltzTraP2 and summed at 295 K by our own code. That interpolation converges slowly where bands cross, so its values on a coarser mesh are given too.", "no_result": "It ran out of memory."}, "copper_calculated_likewise": {"Hall_coefficient_at_295_K_1e-10_m3_C": {"with_the_phonons'_scattering": {"r²SCAN": -0.399, "PBEsol": -0.389, "RPBE": -0.477}, "equal_mean_free_paths": {"r²SCAN": -0.357, "PBEsol": -0.358, "LAK": -0.35, "HSE06": -0.375}, "equal_relaxation_times": {"r²SCAN": -0.452, "PBEsol": -0.453, "LAK": -0.444, "HSE06": -0.472}}, "transverse_magnetoresistance_at_100_T_nm_percent": {"r²SCAN": 0.027, "PBEsol": 0.027, "LAK": 0.027, "HSE06": 0.028}}, "structure_in_r²SCAN": {"conventional_cell": {"lengths_A": [5.6816, 5.6816, 3.5169], "angles_deg": [90.0, 90.0, 90.0]}, "primitive_vectors_A": [[-2.8408, 2.8408, 1.7585], [2.8408, -2.8408, 1.7585], [2.8408, 2.8408, -1.7585]], "fractional_sites": [["W", 0.0, 0.0, 0.0], ["Ni", 0.4006, 0.1989, 0.5995], ["Ni", 0.5994, 0.8011, 0.4005], ["Ni", 0.1989, 0.5994, 0.7984], ["Ni", 0.8011, 0.4006, 0.2016]]}, "notes_on_the_results": {"doubts": ["In HSE06 the program warned of a possible lower state, with a gap or unpaired spins, though true metals can get that warning too. None was searched for."]}, "run_times": ["r²SCAN relaxation of the crystal, with a search for lower electronic states, in our DFT code (5 atoms): 337 s on 32 vCPUs (AMD EPYC).", "r²SCAN Fermi sheets at 295 K, with their orbits in a magnetic field, in our DFT code (5 atoms): 249 s on 16 vCPUs (Intel Xeon).", "r²SCAN Fermi sheets at 0 K, with their orbits in a magnetic field, in our DFT code, 2 runs (5 atoms): 62 to 91 s each on 16 vCPUs (Intel Xeon).", "PBEsol Fermi sheets at 295 K, with their orbits in a magnetic field, in our DFT code (5 atoms): 110 s on 16 vCPUs (AMD EPYC).", "LAK Fermi sheets at 295 K, with their orbits in a magnetic field, in our DFT code (5 atoms): 236 s on 16 vCPUs (Intel Xeon).", "HSE06 Fermi sheets at 295 K, with their orbits in a magnetic field, in our DFT code (5 atoms): 175 s on 16 vCPUs (Intel Xeon).", "r²SCAN with spin–orbit coupling Fermi sheets at 295 K, with their orbits in a magnetic field, in our DFT code (5 atoms): 197 s on 16 vCPUs (Intel Xeon).", "r²SCAN phonons and their Hall coefficient, in our DFT code (5 atoms): 2,975 s on 32 vCPUs (AMD EPYC)."]}